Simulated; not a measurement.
{"formula": "Ta4Fe3", "space_group": "P6/mmm", "property": "optical response and colour of a metal", "method": {"name": "r²SCAN", "program": "dft", "known_error": "In our tests on 21 metals, its reflectance near 633 nm missed the measured one by 4 percentage points in the median, but by 19 to 28 in copper, TiN and AuAl₂, and in an earlier test by 38 in VN."}, "notes": ["The spectrum is that of independent particles, without local fields or spin–orbit coupling. The free electrons' damping isn't calculated, but taken as 0.1 eV. The transitions between bands are smeared by 0.1 eV, and their lifetimes, which would smooth peaks and dips, are left out.", "A reflectance is a flat surface's at normal incidence, and the colour is that of its mirror reflection in daylight. They and ε are means over polarisations. The film is free-standing and has that mean ε, and the sunlight is AM1.5G. The sphere is far smaller than the wavelength, and a value for a range is a mean over photon energy. The dip is the lowest clear local minimum from 390 to 750 nm, and its place is only rough.", "These are the figures of the magnetic order that is given, and can change much with that order. The plasma energy and colour can be far off if the moments are false.", "The lowest plasmon is taken as the first energy at which ε₁ rises through zero with an ε₂ under 2, or under 5 if that zero is sharp. The strongest peak of energy loss can lie far higher. Over 8 eV ε₁ often grazes zero, so the plasmon can be many eV wide, and another zero could have counted. Its energy hasn't been tested against measurement.", "The remaining notes are on the crystal's structure and ground state.", "r²SCAN puts the magnetic metals Cr, Fe and Co too low in energy beside many of their compounds, so one that has been made can seem unstable, most of all where that element is among its competing phases.", "r²SCAN can give a metal moments that are too large, or that the real one lacks, and can choose the wrong order."], "structure": {"cell": {"a": 4.879, "c": 5.085}, "sites": [["Ta", "2c", "1/3", "2/3", 0], ["Ta", "2e", 0, 0, 0.2481], ["Fe", "3g", 0.5, 0, 0.5]], "relaxed_in": "r²SCAN", "starting_structure": "a calculated one, made by putting other elements into a structure from the Materials Project or the Crystallography Open Database and relaxing it with the learned potential PET-OMat"}, "values": {"unscreened_plasma_energy_of_free_electrons_eV": 4.18, "least_unscreened_plasma_energy_over_polarisations_eV": 3.72, "polarisation_of_plasmon_and_onset": "along c", "lowest_plasmon_eV": 21.85, "interband_onset_eV": null, "reflectance_percent": {"450 nm": 62, "550 nm": 58, "633 nm": 59, "650 nm": 59}, "permittivity_at_633_nm": {"ε1": 1.7, "ε2": 29}, "dip_in_reflectance": {"wavelength_nm": 540, "reflectance_percent": 58}, "interband_ε2": {"0.5 eV": 69, "0.75 eV": 66, "1 eV": 51, "1.25 eV": 39, "1.5 eV": 33, "2 eV": 29, "3 eV": 18, "5 eV": 9.2}, "colour_CIELAB": {"L*": 81, "a*": 1, "b*": -2, "C*": 2}, "sunlight_absorbed_by_an_opaque_piece_percent": 37, "daylight_through_a_10_nm_film_percent": 15, "width_of_hyperbolic_range_eV": 0.0, "absorption_of_a_small_sphere_in_water_um2_per_um3": {"400 to 700 nm": 10, "700 to 1350 nm": 3.8}, "mean_interband_ε2_from_800_to_2500_nm": 52}, "ground_state": {"method": "r²SCAN", "program": "dft", "energy_above_hull_meV_per_atom": 17, "magnetic_order": "ferromagnetic"}, "notes_on_the_results": {"notes": ["The free electrons' plasma energy is 4.18 eV (3.7 across c and 5.0 along c). The plasmon is given for light polarised along c, where the crystal conducts best. That polarisation's ε₁ first rises through zero at 1.71 eV, but with an ε₂ of 22 that is too damped to count as a plasmon. The lowest zero that is sharp, or has little loss, is the plasmon at 21.85 eV.", "For light polarised along c, the ε₂ of the transitions between bands is already over 1 at 0.3 eV, the lowest energy that is looked at, so no onset is given. A clear window, in which it stays under 1 just above the plasmon, is looked for only where the plasmon lies under 5 eV.", "At 633 nm, depending on the polarisation, it reflects 60% across c and 56% along c, a contrast of 3 points by the unrounded values.", "The absorption of a small sphere of it in water has no strong, clear peak between 0.5 and 5 eV, but rises to 58 μm² per μm³ by 5 eV. The sphere's plasmon needs ε₁ near −3.5 and a small ε₂.", "From 0.46 eV to 1.71 eV, ε₁ is negative for one polarisation and positive for another, and that is the widest of several such stretches. But to count as hyperbolic it has to be larger in size than ε₂ in both, and no such range is 0.05 eV wide. Within that stretch it comes nearest at 0.56 eV, where ε is 14 + 76i across c and −37 + 100i along c."]}, "run_times": {"this_property": ["r²SCAN single point with independent-particle optics (7 atoms, 10×10×10 k-mesh, 123 bands, k·p interpolation between the k-points, spin-polarised): 2.5 min on 4 vCPUs (AMD EPYC)."]}}